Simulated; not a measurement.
{"formula": "RbNaReBr6", "space_group": "P-31c", "property": "Bader charges", "method": {"name": "r²SCAN+rVV10, with Bader's analysis of the density", "program": "our DFT code", "known_error": "In our tests on over 100 crystals, our DFT code's and VASP's mean charges of an element differed by 0.01 e in the median, and by about 0.3 e at most, in perchlorates, where our DFT code's match a calculation with all the electrons."}, "notes": ["A Bader charge is not an oxidation state: in a salt it's usually smaller, and in an alloy it also counts how the atoms share the space.", "Our own script averages the atoms' charges, and gives any maximum of the density on a bond between two like atoms of a non-metal or metalloid to those atoms.", "The values leave out spin–orbit coupling.", "The remaining notes are on the crystal's structure and ground state.", "Without a U, the gap in r²SCAN+rVV10 of a compound with moments on an open d shell can be several times too narrow.", "With spin–orbit coupling a gap in r²SCAN+rVV10 is usually too narrow, so it needn't be nearer the real one than the gap without.", "The magnetic orders were compared without spin–orbit coupling, which is strong on Re, and can change which is lowest.", "r²SCAN+rVV10 can choose the wrong magnetic order, or give one to a crystal that really has none."], "caution": "The crystal's structure or ground state is in some doubt; see the notes after the results.", "structure": {"cell": {"a": 7.188, "c": 13.988}, "sites": [["Rb", "2b", 0, 0, 0], ["Na", "2c", "1/3", "2/3", 0.25], ["Re", "2d", "2/3", "1/3", 0.25], ["Br", "12i", 0.0414, 0.3902, 0.6446]], "relaxed_in": "r²SCAN+rVV10", "starting_structure": "a calculated one from the Alexandria database"}, "values": {"mean_charges_e": {"Rb": 0.86, "Na": 0.87, "Re": 1.52, "Br": -0.54}, "mean_basin_volumes_Å3": {"Rb": 29.4, "Na": 9.5, "Re": 15.0, "Br": 40.8}}, "ground_state": {"method": "r²SCAN+rVV10", "program": "our DFT code", "energy_above_hull_meV_per_atom": 70, "magnetic_order": "antiferromagnetic"}, "notes_on_the_results": {"notes": ["The basins leave out 5% of the cell, where the density is under 0.001 electrons per bohr³.", "The remaining notes are on the crystal's structure and ground state.", "The ground state's band edges weren't searched for again with spin–orbit coupling, so its gap with that may be too wide."]}, "run_times": {"this_property": ["Our DFT code, r²SCAN+rVV10 single point with Bader charges (36 atoms, 54 k-points, spin-polarised): 2.1 min on 16 vCPUs (Intel Xeon)."]}}